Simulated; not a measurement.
{"formula": "CoIr2", "space_group": "P-3m1", "property": "orbital make-up of the electronic states", "method": {"name": "r²SCAN, with Löwdin's projections of the states", "program": "our DFT code", "known_error": "In our tests on 61 crystals, our DFT code and VASP agreed within 0.05 eV on a centre and 1 point on a share nine times in ten, but another choice of orbitals often changes a share by 10 to 60% of itself, and typically moves a centre by 0.1 eV, or by 0.3 for an early metal's d and 0.7 for a metal's p."}, "notes": ["Our DFT code projects the states on free atoms' orbitals, made orthogonal by Löwdin's method, and our own script averages over energy, so counts and shares are approximate.", "A shell's centre is the mean energy of the middle 80% of its filled states, over all its element's atoms, and its marks are the means around their 10% and 90% points. Its count includes its share of the bonds, so a formally empty shell has one too.", "Energies are from the Fermi level, and states are counted down to −12 eV. A shell may have gaps between its marks, so its centre is a mean and needn't be a level. Weight in a distant band can pull a mark far out, and the centre too.", "Densities of states are of both spins, and are converged to about 5%, except beside narrow peaks and in dips. Those at the Fermi level are averaged over about 0.1 eV, so beside a steep edge they take in its tail.", "The rest of the states lies in shells that aren't named, such as most elements' outer s, or in no orbital, as between the atoms. Most metals' empty p shells aren't projected on, so their neighbours' counts and shares take in part of that weight.", "These states are calculated without spin–orbit coupling, which would split Ir 5d.", "The remaining notes are on the crystal's structure and ground state.", "r²SCAN puts the magnetic metals Cr, Fe and Co too low in energy beside many of their compounds, so one that has been made can seem unstable, most of all where that element is among its competing phases.", "r²SCAN can give a metal moments that are too large, or that the real one lacks, and can choose the wrong order."], "values": {"filled_shells": {"Co 3d": {"electrons_per_atom": 7.6, "centre_eV": -2.71, "lower_mark_eV": -5.0, "upper_mark_eV": -0.6}, "Ir 5d": {"electrons_per_atom": 7.9, "centre_eV": -3.78, "lower_mark_eV": -6.7, "upper_mark_eV": -0.8}}, "states_at_the_fermi_level_per_eV_per_atom": 1.07, "mean_states_per_eV_per_atom_in_ranges_from_the_fermi_level": {"−1.5 to 0 eV": 1.19, "−0.3 to 0 eV": 1.11, "0 to 0.3 eV": 0.94, "0 to 1.5 eV": 1.05}, "shares_at_the_fermi_level_percent": {"Ir 5d": 55, "Co 3d": 39, "the rest": 6}, "states_at_the_fermi_level_per_eV_per_atom_of_its_element": {"Co 3d": 1.25, "Ir 5d": 0.88}}, "structure": {"cell": {"a": 2.677, "c": 6.416}, "sites": [["Co", "1a", 0, 0, 0], ["Ir", "2d", "1/3", "2/3", 0.3224]], "relaxed_in": "r²SCAN", "starting_structure": "a calculated one from the Alexandria database"}, "ground_state": {"method": "r²SCAN", "program": "our DFT code", "energy_above_hull_meV_per_atom": 38, "magnetic_order": "antiferromagnetic"}, "notes_on_the_results": {"notes": ["Within 1.5 eV of the Fermi level the density of states, per eV and atom and averaged over about 0.1 eV, is highest (1.59) at −1.40 eV. Within 1.5 eV of the Fermi level it is lowest (0.69) at the upper end of that range."]}, "run_times": {"this_property": ["Our DFT code, r²SCAN single point with density of states (6 atoms, 675 k-points, 3,920-point k-mesh for the density of states, spin-polarised): 19 s on 16 vCPUs (AMD EPYC)."]}}